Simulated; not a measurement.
{"formula": "ZrSnS3", "space_group": "Pnma", "property": "relaxed structure and ground state", "method": {"name": "r²SCAN+D3", "program": "dft", "in_general": "The crystal is relaxed with density functional theory in a plane-wave PAW code, using r²SCAN+D3, with spin. That is r²SCAN, a meta-GGA functional, with the D3(BJ) correction for dispersion forces. DFT starts from a learned potential's guess (PET-MAD or PET-OMat) where that lies near the starting structure, and from the starting structure too where the guess goes far. A few collinear magnetic orders are tried wherever a moment survives, and the relaxation keeps the starting symmetry unless such an order lowers it. All this is at 0 K, for perfectly ordered crystals, without zero-point energy, spin–orbit coupling or a Hubbard U. D3 adds an attraction between pairs of atoms, whose strength goes by their elements and their numbers of neighbours. It is used with Becke–Johnson damping and without its three-body term. D4 has one, but its pair terms differ too, since they depend on charges and have other fitted numbers. In the binding between layers, chains or molecules, that difference outweighed the triples in about half of 38 crystals that we compared. For some elements the pairs' strength can change abruptly with the number of neighbours, which put steps of up to 75 meV per atom in the energies of their measured crystals as we scaled the cells. Such steps turned up with Cr, Mn, Fe, Co, Ni, Ge, Mo, Tc, Ru, Pd, In, Sn, W, Re, Tl and Pb, though seldom with some of them."}, "notes": ["The dispersion term of r²SCAN+D3 can change abruptly with an atom's number of neighbours. As we scaled measured crystals' cells, this put steps of up to 6 meV per atom in the energies of some with Sn. We didn't check this crystal or its elements' references for such a step. One could make its cell and energy wrong."], "structure": {"cell": {"a": 9.307, "b": 3.726, "c": 13.804}, "sites": [["Zr", "4c", 0.1623, 0.25, 0.0482], ["Sn", "4c", 0.045, 0.25, 0.6715], ["S", "4c", 0.011, 0.25, 0.8921], ["S", "4c", 0.1704, 0.25, 0.4926], ["S", "4c", 0.2719, 0.25, 0.2167]], "relaxed_in": "r²SCAN+D3", "starting_structure": "a measured one from the Crystallography Open Database", "before_relaxation": {"space_group": "Pnma", "cell": {"a": 9.188, "b": 3.717, "c": 13.839}, "sites": [["Zr", "4c", 0.1638, 0.25, 0.0495], ["Sn", "4c", 0.0367, 0.25, 0.6715], ["S", "4c", 0.0123, 0.25, 0.8924], ["S", "4c", 0.1682, 0.25, 0.4918], ["S", "4c", 0.2742, 0.25, 0.2166]]}}, "values": {"volume_Å3_per_atom": 23.93, "density_g_per_cm3": 4.25, "formation_energy_eV_per_atom": -1.3, "band_gap_eV": 1.14, "least_direct_gap_eV": 1.14, "magnetic_order": "none"}, "measured": ["Measured at 295 K: a = 9.188 Å, b = 3.717 Å and c = 13.839 Å (Meetsma et al., Acta Crystallographica C, 1993; COD 2001131). The relaxed volume is 1.3% larger. In the measured cell, the relaxed fractional coordinates put every atom within 0.08 Å of its measured place."], "notes_on_the_results": {"notes": ["Relaxed ZrSnS₃: space group Pnma, 20 atoms in the primitive cell, 23.93 Å³ per atom, 4.25 g/cm³", "Neighbours: Zr has 6 S at 2.54 to 2.60 Å [ZrS₆ octahedron, angles 86 to 95°]. Sn has 4 S (2 at 2.60, 1 at 2.73 and 1 at 3.06 Å) [SnS₄, all to one side, with angles of 80, 86, 91 and 161°; 2 more S at 3.55 Å]. S1 has 3 Zr (1 at 2.57 and 2 at 2.60 Å) and 1 Sn at 3.06 Å. S2 has 2 Zr at 2.55 Å and 1 Sn at 2.73 Å. S3 has 1 Zr at 2.54 Å and 2 Sn at 2.60 Å. The shortest Zr–Sn distance is 3.71 Å, Zr–Zr 3.73 Å and Sn–Sn 3.73 Å.", "The strongest bonds, judged by their lengths, form chains, and the shortest contact between those is Sn–S at 3.06 Å.", "DFT ends in this structure both from the starting structure and from a learned potential's guess.", "Formation energy: −1.300 eV per atom, from ω-Zr (space group P6/mmm; r²SCAN+D3 puts this form 16 meV per atom lower than hcp Zr), grey Sn (space group Fd-3m) and orthorhombic S₈ (space group Fddd).", "Magnetism: no moments survive from a start with parallel spins.", "Band gap (r²SCAN+D3): 1.14 eV, direct, at a point near k = (0.2, 0, 0). Here k is in the reciprocal axes of the conventional cell."]}, "run_times": {"this_calculation": ["r²SCAN+D3 single point, 2 runs (20 atoms, 20 k-points, spin-polarised): 13 to 14 s each on 4 vCPUs (AMD EPYC).", "r²SCAN+D3 relaxation, 2 runs (20 atoms): 10 s (84 k-points, 2 steps) and 12 s (20 k-points, 9 steps) on 16 vCPUs (AMD EPYC).", "r²SCAN+D3 relaxation, 2 runs (20 atoms, 16 k-points): 13 s (5 steps) and 22 s (6 steps) on 4 vCPUs (AMD EPYC).", "r²SCAN+D3 single point with band energies (20 atoms, 20 k-points, bands at 93 k-points): 13 s on 16 vCPUs (AMD EPYC).", "r²SCAN+D3 single point with band energies (20 atoms, 20 k-points, bands at 14 k-points): 13 s on 4 vCPUs (AMD EPYC).", "s-dftd3, D3 dispersion energies at several volumes (20 atoms): 1 s on 4 vCPUs (AMD EPYC).", "Together these used 14 vCPU-minutes."]}}